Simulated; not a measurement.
{"formula": "Cu2MgO4", "space_group": "I4_1/a", "property": "vacancy", "of": {"defect": "Mg vacancy", "charge": 0}, "method": {"name": "r²SCAN supercell, relaxed in a fixed cell", "program": "dft", "known_error": "In 25 pure metals the vacancy's energy was 0.3 eV from the measured one on average and up to 1.1 eV off, and five vacancies other than O's in compounds with a gap were 0.2 to 1.1 eV too low; no alloy or metallic compound was checked, and of magnetic compounds only two oxides, whose O vacancies were 0.3 and 0.9 eV too high."}, "notes": ["It is in a supercell of 112 atoms that repeats every 10.7 Å.", "In the compound the chemical potential of Mg is at most its element's, and wherever it is lower, the vacancy costs less by as much.", "Only the neutral defect was calculated, though in a crystal with a gap a charged one may cost less.", "The remaining notes are on the crystal's structure and ground state.", "In our tests on oxides and fluorides of Cu or Ag that is beyond divalent, the gap in r²SCAN was typically 45 to 65% narrower than HSE06's, which may itself be too wide."], "caution": "Some of these results are doubtful; see the notes after them.", "structure": {"origin_choice": 2, "cell": {"a": 5.368, "c": 9.313}, "sites": [["Cu", "8c", 0, 0, 0], ["Mg", "4b", 0, 0.25, 0.625], ["O", "16f", 0.1569, 0.0468, 0.8272]], "relaxed_in": "r²SCAN", "starting_structure": "a calculated one from the Alexandria database"}, "values": {"formation_energy_with_its_atom_put_in_its_element_eV": 9.63, "the_same_with_no_atom_moved_eV": 10.11, "element_as": "hcp Mg (space group P6_3/mmc)", "change_of_net_moment_muB": 2.0}, "ground_state": {"method": "r²SCAN", "program": "dft", "energy_above_hull_meV_per_atom": 12, "magnetic_order": "none"}, "notes_on_the_results": {"notes": ["Relaxing moves the nearest atoms: 8 O by 0.09 to 0.22 Å outwards.", "The crystal's gap in r²SCAN is 0.92 eV, and the vacancy leaves 2.0 electrons in it, about 0.3 eV above the valence band, and 2.0 empty states in it, about 0.3 eV above the valence band.", "Many real oxides, nitrides and halides trap a hole on one or two anions beside a cation's vacancy, and a functional without exact exchange tends to spread it. So such a vacancy's empty levels may lie much deeper in the gap, and nothing here shows that it is a shallow acceptor.", "A learned potential (PET-OMat) gave DFT its first guess, and found no other low minimum by pushing the atoms around this vacancy. Four further starting structures for DFT had a new bond between two of the vacancy's anions. Those gave no clearly lower form. Also relaxed: the same site from a starting structure with bonded anions, 0.45 eV higher (its largest move is O's 0.84 Å, its shortest new contact is O–O at 1.42 Å and its highest filled level lies about 0.3 eV above the valence band); the same site from a starting structure with bonded anions, 1.17 eV higher (its largest move is O's 1.41 Å, its shortest new contact is O–O at 1.38 Å and its highest filled level lies about 0.3 eV above the valence band); the same site from a starting structure with bonded anions, 1.40 eV higher (its largest move is O's 1.10 Å, its shortest new contact is O–O at 1.38 Å and its highest filled level lies about 0.3 eV above the valence band); the same site from a starting structure with bonded anions, 1.51 eV higher."]}, "run_times": {"this_property": ["The learned potential PET-OMat, relaxations of a supercell with a vacancy (111 atoms, 1 defect position): 60 s on 16 vCPUs (AMD EPYC).", "r²SCAN relaxation in a fixed cell, 7 runs (16 k-points): from 59 s (111 atoms, 4 steps) to 6.1 min (111 atoms, 11 steps) on 16 vCPUs (Intel Xeon), summing to 23 min.", "r²SCAN single point, 14 runs (111 atoms, spin-polarised): from 89 s (16 k-points) to 5.7 min (36 k-points) on 16 vCPUs (Intel Xeon), summing to 46 min.", "r²SCAN single point (14 atoms, 128 k-points): 14 s on 4 vCPUs (Intel Xeon).", "Together these used 19 vCPU-hours.", "Its runs, timed or not, include those on the perfect crystal, but not any shared ones behind its element's energy."]}}